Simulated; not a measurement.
{"formula": "ScZn2Ge2", "space_group": "Cmcm", "property": "Bader charges", "method": {"name": "r²SCAN, with Bader's analysis of the density", "program": "our DFT code", "known_error": "In our tests on over 100 crystals, our DFT code's and VASP's mean charges of an element differed by 0.01 e in the median, and by about 0.3 e at most, in perchlorates, where our DFT code's match a calculation with all the electrons."}, "notes": ["Sites are numbered by element in the order of the structure's list, and are given only where an element's atoms differ by 0.05 e or more.", "A Bader charge is not an oxidation state: in a salt it's usually smaller, and in an alloy it also counts how the atoms share the space.", "Our own script averages the atoms' charges, and gives any maximum of the density on a bond between two like atoms of a non-metal or metalloid to those atoms.", "Electrons between the atoms, as in an electride, count as an atom's unless the density has a maximum there."], "structure": {"cell": {"a": 3.881, "b": 21.927, "c": 3.882}, "sites": [["Sc", "4c", 0, 0.1508, 0.25], ["Zn", "4c", 0, 0.5431, 0.25], ["Zn", "4c", 0, 0.9588, 0.25], ["Ge", "4c", 0, 0.3769, 0.25], ["Ge", "4c", 0, 0.7496, 0.25]], "relaxed_in": "r²SCAN", "starting_structure": "a calculated one from the Alexandria database"}, "values": {"mean_charges_e": {"Sc": 1.49, "Zn": -0.02, "Ge": -0.72}, "charges_of_unlike_sites_e": {"Ge1": -0.87, "Ge2": -0.57}, "mean_basin_volumes_Å3": {"Sc": 11.2, "Zn": 14.4, "Ge": 21.3}}, "ground_state": {"method": "r²SCAN", "program": "our DFT code", "energy_above_hull_meV_per_atom": 29, "magnetic_order": "none"}, "run_times": {"this_property": ["Our DFT code, r²SCAN single point with Bader charges (10 atoms, 640 k-points): 40 s on 4 vCPUs (AMD EPYC)."]}}